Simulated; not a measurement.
{"material": "R-3m As(0001) on Fm-3m LaMg₃(100)", "family": "joints between two conductors", "design": {"substrate": "LaMg3", "film": "As", "fit": 1}, "method": "One abrupt interface between two stoichiometric slabs in vacuum, at 0 K, with the film strained to the substrate. Indices are on the axes of each space group's standard setting. Each crystal was relaxed beforehand in r²SCAN+rVV10 in VASP. The learned potential PET-MAD ranked its faces and endings, and with D3 chose the arrangement, and but for magnetic metals and some other magnets set the film's thinning and inner displacements and each slab's far face, which DFT holds as they are. r²SCAN+rVV10 in our DFT code (PAW, 480 eV, dipole correction) relaxed up to 6 Å on each side of the interface, and the same atoms of each slab alone, for up to three pairs of endings. The values are those of the pair with the highest work of separation less the cost of its two cuts, which is the potential's less what the bare slabs gain in DFT.", "check_against_measurements": {"summary": "The works were compared with published values for 30 pairs. The 6 pairs of solid elements, whose values rest on estimated surface energies, were 0.27 J/m² off (root mean square), but the 24 of a metal on a carbide, nitride or boride, mostly measured as liquid drops and then raised by 28% (the median by which the solid metals' calculated surface energies exceed their liquids' measured surface tensions), were 1.3 J/m² too high on average, and their differences hardly beat predicting none (1.15 against 1.26 J/m²). The work functions of 41 faces, nearly all of elements, were 0.31 eV off, and 0.11 eV too low on average. Works between other compounds, and the distance, are unchecked. About a fifth of the library was added after this comparison: most of its magnets, ordered alloys and semimetals, every crystal of over 24 atoms, and those with Pr, Nd or a noble gas.", "properties": {"work of separation": {"bar": "missed, with an error in a change of 1.18 J/m², against a bar of 0.45 and 1.44 for predicting no change", "least_change_taken_as_resolved": "1.45 J/m²"}, "contact potential": {"bar": "missed, with an error in a change of 0.41 eV, against a bar of 0.30 and 0.82 for predicting no change", "least_change_taken_as_resolved": "0.45 eV"}}}, "warnings": ["Nothing tests how far the two crystals would react in time, or whether this interface could be grown. Other faces, endings or oxygen contents can give very different values."], "caution": "Some of these results are doubtful; see the notes after them.", "substrate": {"formula": "LaMg3", "space_group": "Fm-3m", "lattice_lengths_A": [7.47, 7.47, 7.47], "face": "(100)", "cells_in_the_ending": 1, "outer_planes_before_relaxing": "LaMg, Mg₂ at 1.9 Å", "on_the_relaxed_bare_face": "each element's outermost atom lies at a depth of 0.0 Å for La and 0.3 Å for Mg", "bare_work_function_eV": 3.16}, "film": {"formula": "As", "space_group": "R-3m", "lattice_lengths_A": [3.765, 3.765, 10.711], "face": "(0001)", "cells_in_the_ending": 1, "outer_planes_before_relaxing": "As, As at 1.3 Å", "note": "The lattice lengths are the unstrained crystal's, and the bare levels the strained film's.", "bare_work_function_eV": 4.32}, "fit": "12 cells of As(0001) on 5 of LaMg₃(100), with [1-210] along [001], in 139.5 Å² and 176 atoms; the film is strained by −0.8% and −4.6% in the plane and +5.9% along its normal", "values": {"work_of_separation_J_per_m2": 1.61, "shortest_distance_across_A": 2.57, "contact_potential_eV": 1.16}, "standard_errors": {}, "definitions": {"work_of_separation_J_per_m2": "The energy to part the interface into two relaxed slabs, with the film still strained.", "shortest_distance_across_A": "The shortest distance between an atom of the substrate and one of the film.", "contact_potential_eV": "The film's work function less the substrate's, on the bare faces that join."}, "search": ["the learned potential PET-MAD, with D3's dispersion, relaxed 32 placings of 2 pairs of endings, and has a work of separation of 1.78 J/m² for this one", "LaMg₃ ends, before relaxing and in one cell of its face, in LaMg, Mg₂ at 1.9 Å", "As ends, before relaxing and in one cell of its face, in As, As at 1.3 Å"], "other_endings": ["in the same DFT with LaMg₃ ending in Mg₂, LaMg at 1.9 Å, which ranks 0.38 J/m² behind: contact potential +0.93 eV and work of separation 1.23 J/m², with a bare work function of 3.39 eV for LaMg₃ and As–Mg nearest across (its joined cell's furthest atom, of As, moved 2.17 Å; less sure, for a rearranged joined cell and the start of a reaction or of mixing)"], "bonding": "shortest distance across 2.57 Å (As–Mg, the film's atom first); contacts within 1.17 times their covalent radii and 0.7 Å of both atoms' shortest: As–Mg 9.3 per nm² at 2.57–2.97 Å, As–La 15.8 per nm² at 2.85–3.59 Å", "structure": {"cell_A": [[5.282, 5.282, 0.0], [-15.845, 10.564, 0.0], [0.0, 0.0, 43.2]], "symbols": "Mg Mg La Mg Mg Mg La Mg Mg Mg La Mg Mg Mg La Mg Mg Mg La Mg Mg Mg La Mg Mg Mg La Mg Mg Mg La Mg Mg Mg La Mg Mg Mg La Mg Mg Mg La Mg Mg Mg La Mg Mg Mg La Mg Mg Mg La Mg Mg Mg La Mg Mg Mg La Mg Mg Mg La Mg Mg Mg La Mg Mg Mg La Mg Mg Mg La Mg As As As As As As As As As As As As As As As As As As As As As As As As As As As As As As As As As As As As As As As As As As As As As As As As As As As As As As As As As As As As As As As As As As As As As As As As As As As As As As As As As As As As As As As As As As As As As As As As", "substrate_atoms": 80, "positions_from_the_learned_potential_A": [[-7.92, 10.56, 7.04], [-10.57, 13.2, 7.04], [-7.92, 13.2, 9.01], [-10.56, 10.56, 8.98], [-10.56, 13.2, 10.85], [-7.92, 10.57, 10.85], [-10.56, 10.56, 12.67], [-7.92, 13.2, 12.67], [-7.92, 10.56, 14.54], [-10.56, 13.2, 14.54], [-7.89, 13.2, 16.36], [-10.58, 10.57, 16.19], [-10.58, 12.96, 18.14], [-8.18, 10.56, 18.16], [-10.33, 10.92, 20.83], [-7.98, 13.39, 19.66], [-2.64, 5.28, 7.04], [-5.29, 7.92, 7.04], [-2.64, 7.92, 9.01], [-5.28, 5.28, 8.98], [-5.28, 7.92, 10.85], [-2.64, 5.28, 10.85], [-5.28, 5.28, 12.67], [-2.64, 7.92, 12.67], [-2.64, 5.28, 14.54], [-5.28, 7.92, 14.54], [-2.62, 7.95, 16.37], [-5.27, 5.28, 16.37], [-5.26, 7.83, 18.26], [-2.64, 5.3, 18.32], [-5.25, 5.09, 21.0], [-2.75, 7.83, 20.31], [-2.64, 10.56, 7.04], [-10.57, 7.92, 7.04], [-7.92, 7.92, 9.01], [-5.28, 10.56, 8.98], [-10.56, 7.92, 10.85], [-7.92, 5.28, 10.85], [-5.28, 10.56, 12.67], [-7.92, 7.92, 12.67], [-2.64, 10.56, 14.54], [-10.56, 7.92, 14.54], [-7.95, 7.87, 16.38], [-5.3, 10.57, 16.46], [-10.56, 8.31, 18.27], [-2.57, 10.51, 18.41], [-5.62, 10.86, 20.27], [-7.96, 7.98, 19.93], [-13.2, 10.56, 7.04], [-0.0, 2.64, 7.04], [2.64, 2.64, 9.01], [-10.56, 15.84, 8.98], [0.0, 2.64, 10.85], [-13.2, 10.57, 10.85], [0.0, 0.0, 12.67], [2.64, 2.64, 12.67], [-13.2, 10.56, 14.54], [0.0, 2.64, 14.54], [2.66, 2.66, 16.31], [-10.54, 15.8, 16.39], [0.0, 2.6, 18.14], [-13.06, 10.62, 18.19], [-10.87, 15.49, 20.3], [-13.22, 13.07, 19.84], [2.64, 5.28, 7.04], [-0.0, 7.92, 7.04], [-2.64, 2.64, 9.01], [0.0, 5.28, 8.98], [0.0, 7.92, 10.85], [2.65, 5.28, 10.85], [-0.0, 5.28, 12.67], [-2.64, 2.64, 12.67], [2.64, 5.28, 14.54], [0.0, 7.92, 14.54], [-2.68, 2.65, 16.32], [-0.04, 5.3, 16.4], [-0.0, 8.04, 18.31], [2.62, 5.29, 18.06], [0.42, 5.38, 20.52], [-2.42, 2.65, 20.04], [-13.96, 12.18, 36.16], [-14.55, 10.14, 34.82], [-9.95, 13.45, 31.85], [-14.07, 12.29, 30.53], [-14.65, 10.23, 28.07], [-9.99, 13.49, 26.75], [1.8, 1.92, 24.07], [-14.5, 10.38, 22.76], [-11.32, 14.83, 36.16], [-11.91, 12.78, 34.82], [-12.59, 10.81, 31.85], [-11.43, 14.93, 30.53], [-12.01, 12.87, 28.07], [-12.62, 10.81, 26.72], [4.32, 4.61, 23.68], [-12.06, 12.97, 22.56], [-10.44, 11.3, 36.16], [-11.03, 9.26, 34.82], [-6.43, 12.57, 31.85], [-10.55, 11.41, 30.53], [-11.13, 9.35, 28.07], [-6.46, 12.58, 26.75], [-10.65, 11.48, 24.0], [-11.32, 9.32, 23.13], [-9.56, 7.78, 36.16], [-4.87, 11.02, 34.82], [-5.55, 9.05, 31.85], [-9.67, 7.89, 30.53], [-4.97, 11.11, 28.07], [-5.59, 9.07, 26.74], [-9.73, 7.84, 24.37], [-4.75, 10.92, 23.13], [-7.79, 13.95, 36.16], [-8.39, 11.9, 34.82], [-9.07, 9.93, 31.85], [-7.91, 14.05, 30.53], [-8.49, 11.99, 28.07], [-9.09, 9.95, 26.73], [-8.17, 13.77, 23.96], [-7.91, 12.2, 21.98], [-6.91, 10.42, 36.16], [-7.51, 8.38, 34.82], [-8.19, 6.41, 31.85], [-7.03, 10.53, 30.53], [-7.61, 8.47, 28.07], [-8.19, 6.43, 26.74], [-7.17, 10.63, 23.71], [-8.0, 8.5, 22.71], [-6.03, 6.9, 36.16], [-6.63, 4.86, 34.82], [-2.03, 8.17, 31.85], [-6.15, 7.01, 30.53], [-6.73, 4.95, 28.07], [-2.02, 8.17, 26.75], [-6.0, 7.33, 23.62], [-6.84, 5.08, 23.43], [-3.39, 9.54, 36.16], [-3.99, 7.5, 34.82], [-4.67, 5.53, 31.85], [-3.51, 9.65, 30.53], [-4.09, 7.59, 28.07], [-4.68, 5.57, 26.74], [-3.45, 9.28, 24.52], [-5.41, 8.05, 20.92], [-2.51, 6.02, 36.16], [-3.11, 3.98, 34.82], [1.5, 7.29, 31.85], [-2.63, 6.13, 30.53], [-3.21, 4.07, 28.07], [1.49, 7.31, 26.74], [-2.93, 7.26, 23.05], [-2.41, 5.14, 20.95], [-1.63, 2.5, 36.16], [3.05, 5.74, 34.82], [2.38, 3.77, 31.85], [-1.75, 2.61, 30.53], [2.96, 5.83, 28.07], [2.36, 3.79, 26.74], [-0.1, 3.26, 23.26], [2.83, 6.11, 22.41], [0.13, 8.66, 36.16], [-0.47, 6.62, 34.82], [-1.15, 4.65, 31.85], [0.01, 8.77, 30.53], [-0.56, 6.71, 28.07], [-1.17, 4.66, 26.73], [-4.8, 3.9, 23.94], [-0.48, 7.33, 22.7], [1.01, 5.14, 36.16], [0.41, 3.1, 34.82], [-0.27, 1.13, 31.85], [0.89, 5.25, 30.53], [0.32, 3.19, 28.07], [-0.28, 1.15, 26.73], [0.93, 5.46, 23.82], [0.22, 2.46, 20.89]], "relaxed_positions_A": [[-7.92, 10.56, 7.04], [-10.57, 13.2, 7.04], [-7.92, 13.2, 9.01], [-10.56, 10.56, 8.98], [-10.56, 13.2, 10.85], [-7.92, 10.57, 10.85], [-10.56, 10.56, 12.67], [-7.92, 13.2, 12.67], [-7.92, 10.56, 14.54], [-10.56, 13.2, 14.54], [-7.89, 13.2, 16.39], [-10.56, 10.57, 16.23], [-10.56, 12.99, 18.18], [-8.14, 10.56, 18.24], [-10.37, 10.92, 20.86], [-7.94, 13.37, 19.74], [-2.64, 5.28, 7.04], [-5.29, 7.92, 7.04], [-2.64, 7.92, 9.01], [-5.28, 5.28, 8.98], [-5.28, 7.92, 10.85], [-2.64, 5.28, 10.85], [-5.28, 5.28, 12.67], [-2.64, 7.92, 12.67], [-2.64, 5.28, 14.54], [-5.28, 7.92, 14.54], [-2.61, 7.97, 16.37], [-5.26, 5.28, 16.42], [-5.22, 7.83, 18.32], [-2.57, 5.3, 18.34], [-5.32, 4.94, 20.89], [-2.8, 7.72, 20.34], [-2.64, 10.56, 7.04], [-10.57, 7.92, 7.04], [-7.92, 7.92, 9.01], [-5.28, 10.56, 8.98], [-10.56, 7.92, 10.85], [-7.92, 5.28, 10.85], [-5.28, 10.56, 12.67], [-7.92, 7.92, 12.67], [-2.64, 10.56, 14.54], [-10.56, 7.92, 14.54], [-7.94, 7.86, 16.42], [-5.29, 10.57, 16.48], [-10.54, 8.3, 18.33], [-2.6, 10.49, 18.42], [-5.5, 10.8, 20.3], [-7.92, 7.96, 20.1], [-13.2, 10.56, 7.04], [-0.0, 2.64, 7.04], [2.64, 2.64, 9.01], [-10.56, 15.84, 8.98], [0.0, 2.64, 10.85], [-13.2, 10.57, 10.85], [0.0, 0.0, 12.67], [2.64, 2.64, 12.67], [-13.2, 10.56, 14.54], [0.0, 2.64, 14.54], [2.67, 2.67, 16.35], [-10.54, 15.8, 16.4], [0.01, 2.64, 18.18], [-13.07, 10.6, 18.25], [-10.79, 15.53, 20.33], [-13.19, 13.06, 19.9], [2.64, 5.28, 7.04], [-0.0, 7.92, 7.04], [-2.64, 2.64, 9.01], [0.0, 5.28, 8.98], [0.0, 7.92, 10.85], [2.65, 5.28, 10.85], [0.0, 5.28, 12.67], [-2.64, 2.64, 12.67], [2.64, 5.28, 14.54], [0.0, 7.92, 14.54], [-2.68, 2.62, 16.37], [-0.03, 5.29, 16.38], [-0.03, 7.91, 18.29], [2.63, 5.27, 18.13], [0.4, 5.38, 20.59], [-2.38, 2.65, 20.0], [-14.03, 12.26, 36.19], [-14.63, 10.22, 34.85], [-10.02, 13.53, 31.88], [-14.15, 12.37, 30.56], [-14.73, 10.31, 28.09], [-10.05, 13.56, 26.77], [1.67, 1.89, 24.2], [-14.58, 10.31, 22.92], [-11.39, 14.9, 36.19], [-11.99, 12.86, 34.85], [-12.67, 10.89, 31.88], [-11.51, 15.01, 30.56], [-12.08, 12.95, 28.09], [-12.68, 10.89, 26.74], [4.24, 4.55, 23.79], [-12.16, 12.88, 22.68], [-10.51, 11.38, 36.19], [-11.11, 9.34, 34.85], [-6.5, 12.65, 31.88], [-10.63, 11.49, 30.56], [-11.2, 9.43, 28.09], [-6.52, 12.66, 26.78], [-10.63, 11.49, 24.06], [-11.33, 9.33, 23.19], [-9.63, 7.86, 36.19], [-4.95, 11.1, 34.85], [-5.62, 9.13, 31.88], [-9.75, 7.97, 30.56], [-5.04, 11.19, 28.09], [-5.66, 9.17, 26.78], [-9.76, 7.89, 24.47], [-4.81, 10.99, 23.24], [-7.87, 14.02, 36.19], [-8.47, 11.98, 34.85], [-9.14, 10.01, 31.88], [-7.99, 14.13, 30.56], [-8.56, 12.07, 28.09], [-9.16, 10.02, 26.77], [-8.17, 13.72, 24.04], [-7.89, 12.07, 21.96], [-6.99, 10.5, 36.19], [-7.59, 8.46, 34.85], [-8.26, 6.49, 31.88], [-7.11, 10.61, 30.56], [-7.68, 8.55, 28.09], [-8.24, 6.52, 26.73], [-7.19, 10.65, 23.89], [-7.75, 8.38, 23.03], [-6.11, 6.98, 36.19], [-6.71, 4.94, 34.85], [-2.1, 8.25, 31.88], [-6.22, 7.09, 30.56], [-6.8, 5.03, 28.09], [-2.11, 8.26, 26.78], [-6.09, 7.27, 24.49], [-6.75, 5.19, 23.5], [-3.47, 9.62, 36.19], [-4.07, 7.58, 34.85], [-4.74, 5.61, 31.88], [-3.58, 9.73, 30.56], [-4.16, 7.67, 28.09], [-4.76, 5.63, 26.75], [-3.41, 9.36, 24.53], [-5.42, 7.96, 20.93], [-2.59, 6.1, 36.19], [-3.19, 4.06, 34.85], [1.42, 7.37, 31.88], [-2.7, 6.21, 30.56], [-3.28, 4.15, 28.09], [1.41, 7.39, 26.76], [-3.01, 7.32, 23.1], [-2.47, 5.07, 20.99], [-1.71, 2.58, 36.19], [2.97, 5.82, 34.85], [2.3, 3.85, 31.88], [-1.82, 2.69, 30.56], [2.88, 5.91, 28.09], [2.28, 3.87, 26.77], [-0.24, 3.23, 23.28], [2.86, 6.14, 22.54], [0.05, 8.74, 36.19], [-0.55, 6.7, 34.85], [-1.22, 4.73, 31.88], [-0.06, 8.85, 30.56], [-0.64, 6.79, 28.09], [-1.25, 4.74, 26.77], [-4.76, 3.89, 23.86], [-0.58, 7.35, 22.7], [0.93, 5.22, 36.19], [0.33, 3.18, 34.85], [-0.34, 1.21, 31.88], [0.82, 5.33, 30.56], [0.24, 3.27, 28.09], [-0.36, 1.22, 26.76], [0.87, 5.45, 23.8], [0.27, 2.47, 20.96]], "largest_force_eV_per_A": 0.066}, "notes_on_the_results": {"warnings": ["As has few states at its Fermi level, which its faces, strain or doping can therefore move, and it's calculated without spin–orbit coupling.", "The joined cell has rearranged, moving an atom of As in As by 2.4 Å, and another search could end elsewhere.", "The crystals have begun to react or mix, and the values include that. These atoms have lost at least half of their shortest bonds to their own crystal, and are bonded to the other: 3 As of As (from As to Mg)."]}, "run_times": ["structure search with the learned potential PET-MAD and D3 (176 atoms): 572 s on 16 vCPUs (AMD EPYC).", "r²SCAN+rVV10 relaxation of a slab in our DFT code, 5 runs (80 to 176 atoms): 43 to 1,128 s each on 16 vCPUs (AMD EPYC, Intel Xeon).", "r²SCAN+rVV10 single point of a slab in our DFT code, 2 runs (176 atoms): 862 to 878 s each on 60 vCPUs (Intel Xeon).", "r²SCAN+rVV10 single point of a slab in our DFT code, 3 runs (80 to 96 atoms): 173 to 336 s each on 16 vCPUs (AMD EPYC, Intel Xeon)."]}